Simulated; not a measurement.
{"property": "how strain changes a hop's barrier", "host": "zircon-type HfSiO4", "formula": "HfSiO4", "defect": "an interstitial H", "symbol": "H_i", "method": "Plane-wave PAW DFT, in a supercell of 180 sites with one k-point away from Γ, Gaussian smearing of 0.01 eV and no symmetry, at 0 K and without vibrations, dispersion or spin–orbit coupling. The starts are the lowest form and the highest saddle of the lowest path for long-range travel that a search with elastic bands had found in r²SCAN, without strain and with an older build. r²SCAN relaxed the atoms to 0.005 eV/Å without strain, and to 0.01 at each strain of the series. The saddle, to twice those forces, came from a minimum-mode search that tested its curvature and order once but not its ends, and was mostly followed by relaxations across that mode and our own Newton steps along it. HSE06 and PBEsol each moved the atoms again, without strain. Each method has its own lattice and elastic constants, and its cutoff's middle is 570 eV in r²SCAN, 510 eV in HSE06 and 510 eV in PBEsol. Each relaxed cell was searched for lower electronic states. A strained one starts from the unstrained structure and magnetic order, so another form may come lower under strain. Dipoles come from the stress less the perfect supercell's, averaged over the defect's own symmetry. Charged formation energies have Kumagai and Oba's correction, with r²SCAN's static permittivity and its slope in the strain. Their dipoles take the band edge's own slope, in place of the program's estimated offset. A barrier is a plain difference of energies.", "known_error": "This kind missed its check against measurements. The main methods missed five measured migration volumes, all small, by 93% of their mean size on average. Only one was in a host with a gap, germanium, where r²SCAN has the right sign but over twice the size. No saddle's anisotropy was checked. A migration volume can depend on the supercell's size, mostly in oxides and Ge. In r²SCAN a larger supercell changed 13 of 77 migration volumes by over 10% and 0.5 Å³, with a median of 19% among those. Ten of them were among the 32 in oxides, and two among the five in Ge.", "definitions": "Strain and stress are positive in tension. The conventional cell's a lies along x and its b in the plane of x and y, and tensors are listed as xx, yy, zz, yz, xz and xy. The elastic dipole is minus the formation energy's slope in the strain, with the atoms' chemical potentials fixed. The relaxation volume is that energy's slope in the pressure, where 1 Å³ is 6.24 meV/GPa. It's the crystal's change of volume at a fixed number of sites. An atom's listed neighbours are only its nearest, and may leave out bonds that are over about a tenth longer. A charged defect's values depend on where its electrons go, and have the Fermi level tied to the valence band's top unless they name the conduction band. Where a strain splits either edge, dipoles and slopes take its mean. The barrier is the saddle's energy over the lowest form's, which needn't lie beside it, and leaves out the defect's formation. The migration dipole is the saddle's less the mean over the lowest form's orientations, and a positive migration volume means that pressure raises the barrier. Under biaxial strain the crystal is a film on the named plane with a free face, and under uniaxial stress a bar along the named direction with free sides, both by linear elasticity. Slopes are for the printed orientation under each equivalent plane or direction. The series takes at each sign the one that lowers the energy most, as if the defect could turn, and does so for the form and the saddle separately, so it gives the easiest copy of this hop, which needn't be enough for long-range travel. The barrier's slopes hold only while a strain splits the lowest form's orientations by less than kT.", "notes": ["This charge needn't be the stable one at a given Fermi level.", "Without strain, one such path runs only along one line, or any equivalent one, and the search found none as low that spreads further."], "host_crystal": {"space_group": "I4_1/amd", "a_b_c_Å": {"r²SCAN": [6.581, 6.581, 5.971], "HSE06": [6.591, 6.591, 5.958], "PBEsol": [6.582, 6.582, 5.965]}, "volume_per_atom_Å3": {"r²SCAN": 10.78, "HSE06": 10.78, "PBEsol": 10.77}, "bulk_modulus_GPa": {"r²SCAN": 235, "HSE06": 231, "PBEsol": 226}, "elastic_constants_in_r²SCAN_GPa": {"C11": 448, "C12": 69, "C13": 156, "C33": 501, "C44": 117, "C66": 53}, "band_gap_eV": {"r²SCAN": 5.99, "HSE06": 7.24, "PBEsol": 5.37}, "gap_under_pressure_meV_per_GPa": {"r²SCAN": 24.8, "HSE06": 24.6, "PBEsol": 22.8}}, "lowest_form": {"charge": 1, "net_spin_μB": 0, "structure_in_r²SCAN": {"point_group_within_0.1_Å": "1", "in_words": "One H lies between the sites, with 1 O at 0.99 Å. The host's other largest moves are O by 0.33 Å.", "nearest_atoms_Å": ["H 0.00 0.00 0.00", "O 0.98 -0.13 0.07"]}, "Bader_charges_and_volumes_in_r²SCAN": "H +0.64 e and 1.4 Å³; the perfect host's Hf +2.81 e and 9.4 Å³; the perfect host's O -1.53 e and 13.1 Å³; the perfect host's Si +3.32 e and 2.8 Å³", "elastic_dipole_eV": {"r²SCAN": [-0.3, 5.8, 2.5, -0.5, 0.2, 0.5], "HSE06": [-0.4, 5.8, 2.6, -0.5, 0.3, 0.5], "PBEsol": [-0.8, 5.0, 2.2, -0.4, 0.1, 0.4]}, "relaxation_volume_Å3": {"r²SCAN": 1.8, "HSE06": 1.9, "PBEsol": 1.5}, "relaxation_volume_with_the_Fermi_level_at_the_conduction_band_Å3": {"r²SCAN": 5.8, "HSE06": 5.8, "PBEsol": 5.2}}, "saddle": {"charge": 1, "net_spin_μB": 0, "structure_in_r²SCAN": {"point_group_within_0.1_Å": "1", "in_words": "One H lies between the sites, with 2 O at 1.22 to 1.24 Å. The host's other largest moves are O by 0.31 Å.", "nearest_atoms_Å": ["H 0.00 0.00 0.00", "O -0.69 -0.69 -0.73", "O 0.31 1.05 0.56"]}, "Bader_charges_and_volumes_in_r²SCAN": "H +0.62 e and 1.1 Å³", "elastic_dipole_eV": {"r²SCAN": [2.1, 2.3, 3.4, -1.2, 0.6, -0.9], "HSE06": [2.1, 2.2, 3.7, -1.2, 0.6, -0.9], "PBEsol": [2.0, 2.2, 3.3, -1.1, 0.5, -0.8]}, "relaxation_volume_Å3": {"r²SCAN": 1.7, "HSE06": 1.7, "PBEsol": 1.7}, "relaxation_volume_with_the_Fermi_level_at_the_conduction_band_Å3": {"r²SCAN": 5.7, "HSE06": 5.7, "PBEsol": 5.3}}, "hop": {"largest_moves_between_its_ends": "H by (-0.1, -0.7, -1.5) Å", "barrier_eV": {"r²SCAN": 0.37, "HSE06": 0.39, "PBEsol": 0.29}, "migration_dipole_eV": {"r²SCAN": [-0.7, -0.5, 1.0, -1.2, 0.6, -0.9], "HSE06": [-0.6, -0.5, 1.0, -1.2, 0.6, -0.9], "PBEsol": [-0.1, 0.1, 1.1, -1.1, 0.5, -0.8]}, "migration_volume_Å3": {"r²SCAN": -0.1, "HSE06": -0.1, "PBEsol": 0.2}, "slopes_of_the_barrier": {"meV_per_%_of_biaxial_strain": {"(0 0 1)": {"r²SCAN": 17, "HSE06": 17, "PBEsol": 7}}, "meV_per_%_of_strain_under_uniaxial_stress": {"[1 0 0]": {"r²SCAN": 9, "HSE06": 9, "PBEsol": 4}, "[0 1 0]": {"r²SCAN": 7, "HSE06": 8, "PBEsol": 2}}}, "classical_rates_with_an_assumed_prefactor_of_1e13_per_s": {"at_400_°C": {"log10_of_hops_per_s": {"r²SCAN": 10.2, "HSE06": 10.1, "PBEsol": 10.8}, "factor_at_1_GPa_of_pressure": {"r²SCAN": 1.0, "HSE06": 1.0, "PBEsol": 0.98}, "range_of_the_methods_in_decades": 0.7}}}, "agreement_of_the_methods": "Each of the defect's volumes and slopes has 3 methods. Of the 6 that aren't close to zero, they agree on every sign, and their range is a median 16% of the largest size.", "series_in_r²SCAN": {"hydrostatic_pressure": {"volume_change_%": [-1.5, 0.0, 1.5], "pressure_GPa": [3.67, 0.0, -3.39], "lowest_form": {"mean_distance_from_H_to_its_1_nearest_O_Å": [0.995, 0.993, 0.991]}, "saddle": {"mean_distance_from_H_to_its_2_nearest_O_Å": [1.224, 1.226, 1.228]}, "barrier_eV": [0.37, 0.373, 0.377]}, "biaxial_strain_on_(0 0 1)": {"strain_%": [-2.0, -1.0, 0.0, 1.0, 2.0], "stress_GPa": [-9.27, -4.41, 0.0, 3.98, 7.53], "volume_change_per_unit_strain": 1.38, "lowest_form": {"mean_distance_from_H_to_its_1_nearest_O_Å": [1.0, 0.996, 0.993, 0.99, 0.988]}, "saddle": {"mean_distance_from_H_to_its_2_nearest_O_Å": [1.218, 1.222, 1.226, 1.229, 1.232]}, "barrier_eV": [0.342, 0.356, 0.373, 0.391, 0.409]}, "uniaxial_stress_along_[1 0 0]_unless_another_is_named": {"strain_%": [-1.0, 0.0, 1.0], "stress_GPa": [-4.13, 0.0, 3.83], "volume_change_per_unit_strain": 0.65, "lowest_form": {"direction": ["[1 0 0]", null, "[0 1 0]"], "mean_distance_from_H_to_its_1_nearest_O_Å": [0.995, 0.993, 0.992]}, "saddle": {"direction": ["[1 0 0]", null, "[0 1 0]"], "mean_distance_from_H_to_its_2_nearest_O_Å": [1.224, 1.226, 1.228]}, "barrier_eV": [0.396, 0.373, 0.413]}}, "run_times": ["r²SCAN relaxation and search for lower states of the perfect supercell, in the DFT code (180 atoms): 201 s on 16 vCPUs (AMD EPYC).", "r²SCAN relaxation and search for lower states, in the DFT code (181 atoms): 161 s on 16 vCPUs (AMD EPYC).", "r²SCAN relaxations and searches for lower states under strain of the perfect supercell, in the DFT code, 4 runs (180 atoms): 239 to 641 s each on 16 vCPUs (AMD EPYC).", "r²SCAN relaxations and searches for lower states under strain, in the DFT code (181 atoms): 1,055 s on 16 vCPUs (AMD EPYC).", "r²SCAN saddle search and search for lower states, in the DFT code (181 atoms): 940 s on 16 vCPUs (Intel Xeon).", "r²SCAN saddle searches and searches for lower states under strain, in the DFT code (181 atoms): 1,533 s on 16 vCPUs (AMD EPYC).", "HSE06 relaxation and search for lower states of the perfect supercell, in the DFT code (180 atoms): 38 s on one H200.", "HSE06 relaxation and search for lower states, in the DFT code (181 atoms): 41 s on one H100.", "HSE06 saddle search and search for lower states, in the DFT code (181 atoms): 61 s on one H200.", "PBEsol relaxation and search for lower states of the perfect supercell, in the DFT code (180 atoms): 111 s on 8 vCPUs (AMD EPYC).", "PBEsol relaxation and search for lower states, in the DFT code (181 atoms): 130 s on 8 vCPUs (AMD EPYC).", "PBEsol saddle search and search for lower states, in the DFT code (181 atoms): 153 s on 8 vCPUs (AMD EPYC)."]}